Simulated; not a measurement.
{"material": "amorphous SiO₂/largely crystalline HfO₂ with an oxide layer of 75% V and 25% W", "family": "dipole layers between amorphous silica and largely crystalline hafnia", "design": {"dopant": "W", "codopant": "V", "share": 75}, "added_cations_1e14_per_cm2": {"V": 5.44, "W": 1.81}, "method": "Learned potentials made this structure. NEP89 quenched the two films, and PET-MAD relaxed them, and then, with every mass set to 25 u, melted the middle of the stack at 5000 K, held it at 3200 K for 4.5 ps, cooled it to 1400 K in 9 ps and then to 100 K, and relaxed it. r²SCAN at 500 eV (PAW, Γ point, dipole correction) then relaxed it for up to 12 steps, towards 0.12 eV/Å. Atoms tagged 0 stayed where the potentials put them, and those tagged 2 moved as one body. The undoped stacks' and crystalline oxides' values were calculated beforehand in the DFT code, with the same PAW files. A threshold shift is the vacuum step of a blank, which is the same stack with a layer of HfO₂, less this stack's.", "check_against_measurements": "This method missed its check: for six elements, differences between mean shifts were 0.32 V off, where 0.25 was allowed and predicting no change gives 0.44. That supports a large change's direction, and not its size. The other quantities are unchecked. No measured shift was compared for V. No measured shift was compared for W.", "limits": "There is no silicon channel, gate metal or fixed charge, and the layer was put at the interface by hand. The potentials have no explicit long-range electrostatics. PET-MAD's energies favour large dipoles more than r²SCAN's do, so it probably exaggerates differences between layers. The slab's free faces can set its gap. The melt's height is fixed by an assumed volume for each oxide, which the added thickness mostly repeats.", "note": "This is one small glass. Its step scatters from glass to glass by 0.6 to 1.2 V, depending on the layer, so only the mean of many is a prediction. A state's shares are as the DFT code divides it among the atoms, and another division would give other shares.", "zero_of_the_shifts": "The blank only adds HfO₂ to HfO₂, which should shift nothing, yet its vacuum step lies 0.26 ± 0.05 V from that of the stack with no layer, for an unknown cause. So the zero of these shifts is unsure by about that much, and those from the blank were mostly more negative than the measured ones. This layer's mean shift is negative from the blank and positive from the stack with no layer, so the calculation doesn't show which way it moves a threshold.", "threshold_shift_of_all_cells_V": {"mean": -0.19, "standard_error": 0.072, "cells": 119, "mean_from_the_stack_with_no_layer": 0.081}, "r2SCAN": {"vacuum_step_hafnia_less_silica_eV": -1.625, "slab_gap_eV": 2.49, "highest_filled_state_shares": {"Si": 0.0, "O": 0.97, "Hf": 0.0, "V": 0.0, "W": 0.02}, "lowest_empty_state_shares": {"Si": 0.0, "O": 0.27, "Hf": 0.02, "V": 0.7, "W": 0.0}, "threshold_shift_V": 0.085, "largest_force_left_eV_per_angstrom": 0.081, "dopants": {"V": {"effective_coordination_number": 3.71, "oxygen_bond_angstrom": 1.709, "share_of_its_oxygens_on_Si": 0.14, "share_of_its_oxygens_on_Hf": 0.59}, "W": {"effective_coordination_number": 4.23, "oxygen_bond_angstrom": 1.807, "share_of_its_oxygens_on_Si": 0.11, "share_of_its_oxygens_on_Hf": 0.56}}, "Si_O_Si_bridges": 46, "oxygens_on_one_Si": 4, "O_O_bonds": 0}, "structure_from_the_learned_potentials": {"cell_angstrom": [10.5, 10.5, 31.0], "elements": "Si O Si O O O O Si Si Si O Si Si O O O O O Si O O O Si Si O O Si O O Si Si O Si O O O O O Si O O Si O O O O O Si Si O O O O Si Si O O O O O O Si Si O O O O Si O Si O O O Hf Hf O Hf Hf O Hf Hf O O O O O O O O O Hf Hf Hf O O O O O O O Hf Hf Hf Hf O O O O Hf O O O Hf O O Hf O O O O O Hf O O O O O Hf O O O O Hf O Hf Hf Hf Hf O O O O O Hf V O O O O O W O O V O V O O O V O O O O O O O V O V O O W", "tags": "11111001000011011001110101010110000100111000010100101100000111001011101122211121121121111122211112121112121211111212221211212212111211111211122111111111111111111111111111111", "positions_angstrom": [[6.347, 6.926, 9.867], [9.604, 8.908, 12.954], [0.662, 3.817, 10.753], [3.223, 1.227, 12.41], [7.114, 0.428, 9.92], [4.228, 0.771, 6.298], [3.615, 0.023, 8.653], [10.429, 6.695, 10.44], [8.544, 1.323, 6.414], [1.654, 8.799, 6.918], [7.317, 7.693, 6.395], [6.32, 3.353, 6.45], [7.884, 5.944, 12.017], [7.152, 3.118, 10.365], [10.498, 6.438, 8.839], [6.496, 6.016, 11.204], [8.912, 6.631, 10.97], [3.289, 8.769, 6.749], [4.272, 9.977, 7.268], [6.797, 8.398, 10.282], [0.789, 0.132, 12.342], [3.734, 2.013, 18.726], [1.027, 1.058, 6.129], [5.802, 3.022, 9.5], [3.034, 5.487, 8.315], [4.751, 2.12, 10.355], [7.544, 6.204, 7.038], [0.463, 8.167, 10.877], [8.376, 9.32, 8.278], [4.652, 1.178, 11.679], [8.325, 3.102, 11.462], [3.107, 3.1, 7.424], [0.102, 6.146, 7.26], [7.594, 2.522, 5.866], [7.888, 10.376, 5.998], [8.332, 1.84, 12.478], [9.104, 5.886, 6.731], [1.35, 9.315, 8.46], [1.746, 1.31, 11.791], [9.579, 10.324, 10.399], [9.676, 3.204, 10.573], [2.081, 4.222, 7.959], [1.308, 1.248, 7.735], [0.946, 4.78, 6.952], [2.177, 1.953, 5.351], [1.32, 2.875, 11.91], [8.712, 1.345, 8.058], [6.486, 9.806, 10.932], [7.343, 9.203, 6.998], [6.665, 4.953, 6.458], [5.76, 1.574, 12.797], [1.139, 9.95, 5.871], [4.934, 10.153, 11.172], [4.005, 5.601, 9.597], [8.544, 0.18, 9.182], [5.803, 9.532, 7.39], [6.145, 2.661, 7.929], [0.892, 7.412, 6.61], [7.179, 6.339, 8.617], [8.254, 4.433, 12.362], [1.425, 3.691, 9.341], [7.196, 0.884, 13.153], [2.012, 0.276, 8.846], [4.918, 3.121, 5.613], [0.647, 5.406, 11.172], [10.025, 1.533, 5.769], [1.785, 0.959, 10.228], [10.353, 9.504, 11.616], [5.114, 4.464, 9.412], [3.613, 2.255, 6.124], [4.777, 7.017, 9.487], [7.938, 6.75, 13.42], [2.059, 9.69, 23.8], [9.065, 8.019, 24.93], [0.326, 5.582, 23.322], [0.351, 6.25, 21.348], [9.082, 2.703, 22.749], [9.137, 2.542, 18.848], [9.074, 4.592, 23.827], [5.708, 2.365, 18.515], [5.34, 8.196, 21.288], [7.316, 6.774, 25.058], [4.021, 5.574, 17.9], [7.28, 1.127, 22.523], [5.563, 1.626, 24.504], [9.707, 7.107, 19.245], [7.372, 1.455, 19.099], [3.33, 5.494, 11.07], [1.86, 3.433, 16.593], [5.396, 2.133, 20.637], [3.806, 0.291, 24.337], [7.307, 0.29, 24.349], [5.562, 8.027, 24.924], [3.547, 9.222, 21.401], [3.79, 3.706, 22.309], [1.645, 9.544, 19.511], [2.005, 1.61, 20.691], [3.817, 9.213, 25.64], [7.34, 8.725, 21.534], [9.066, 1.622, 24.52], [0.293, 0.318, 20.625], [0.608, 5.528, 19.388], [3.879, 0.715, 20.479], [3.826, 5.585, 23.32], [3.787, 6.563, 21.422], [2.064, 1.626, 24.502], [5.9, 1.194, 16.893], [2.054, 7.12, 23.123], [1.82, 2.312, 18.186], [3.854, 1.188, 22.513], [0.393, 3.608, 18.901], [5.63, 10.091, 20.511], [2.061, 2.674, 22.699], [5.576, 4.599, 23.817], [2.97, 8.279, 17.142], [0.304, 0.288, 24.347], [5.556, 7.119, 23.118], [3.815, 6.772, 25.061], [8.803, 2.725, 16.929], [0.311, 9.208, 25.649], [5.747, 8.954, 16.7], [7.494, 0.237, 20.726], [7.305, 9.212, 25.649], [2.561, 4.422, 19.725], [2.075, 4.596, 23.819], [0.316, 6.768, 25.067], [7.33, 3.665, 22.295], [7.33, 5.583, 23.32], [0.323, 3.662, 22.28], [7.374, 6.761, 18.405], [5.404, 5.088, 20.115], [5.564, 9.692, 23.788], [1.039, 4.905, 15.599], [0.363, 8.924, 21.651], [9.304, 7.152, 17.18], [9.159, 7.866, 21.108], [5.54, 2.731, 22.688], [2.061, 8.022, 24.929], [0.242, 8.755, 17.18], [7.504, 6.198, 21.206], [0.349, 1.115, 22.554], [9.068, 7.116, 23.122], [9.059, 9.686, 23.803], [2.059, 7.894, 21.189], [8.512, 3.925, 15.689], [8.383, 8.334, 15.605], [4.148, 10.064, 18.558], [7.217, 3.546, 14.852], [0.47, 5.912, 17.332], [9.103, 9.718, 20.104], [7.125, 5.393, 19.48], [2.321, 5.312, 14.137], [8.719, 4.472, 19.67], [1.669, 9.408, 17.735], [2.185, 6.872, 19.437], [3.706, 5.652, 19.466], [6.65, 4.053, 18.218], [8.081, 10.252, 17.298], [7.229, 9.955, 12.359], [6.862, 10.398, 16.303], [4.752, 6.587, 13.389], [7.402, 0.477, 14.697], [10.05, 3.964, 14.788], [8.452, 5.537, 16.385], [0.117, 1.168, 18.737], [10.359, 6.866, 14.903], [2.43, 7.804, 12.73], [4.521, 8.635, 17.878], [4.96, 7.682, 19.306], [9.123, 7.764, 14.203], [1.93, 0.436, 17.111], [9.168, 1.764, 20.859], [3.18, 6.27, 12.81]]}, "structure_after_r2SCAN": {"cell_angstrom": [10.5, 10.5, 31.0], "elements": "Si O Si O O O O Si Si Si O Si Si O O O O O Si O O O Si Si O O Si O O Si Si O Si O O O O O Si O O Si O O O O O Si Si O O O O Si Si O O O O O O Si Si O O O O Si O Si O O O Hf Hf O Hf Hf O Hf Hf O O O O O O O O O Hf Hf Hf O O O O O O O Hf Hf Hf Hf O O O O Hf O O O Hf O O Hf O O O O O Hf O O O O O Hf O O O O Hf O Hf Hf Hf Hf O O O O O Hf V O O O O O W O O V O V O O O V O O O O O O O V O V O O W", "tags": "11111001000011011001110101010110000100111000010100101100000111001011101122211121121121111122211112121112121211111212221211212212111211111211122111111111111111111111111111111", "positions_angstrom": [[6.344, 6.974, 9.844], [9.481, 9.055, 12.818], [0.634, 3.85, 10.726], [3.213, 1.333, 12.396], [7.136, 0.451, 9.943], [4.228, 0.771, 6.298], [3.615, 0.023, 8.653], [10.425, 6.723, 10.43], [8.544, 1.323, 6.414], [1.654, 8.799, 6.918], [7.317, 7.693, 6.395], [6.32, 3.353, 6.45], [7.875, 6.015, 11.989], [7.116, 3.168, 10.341], [10.498, 6.438, 8.839], [6.481, 6.075, 11.189], [8.903, 6.714, 10.949], [3.289, 8.769, 6.749], [4.272, 9.977, 7.268], [6.771, 8.446, 10.305], [0.82, 0.137, 12.338], [3.648, 2.527, 18.637], [1.027, 1.058, 6.129], [5.774, 3.07, 9.472], [3.034, 5.487, 8.315], [4.702, 2.17, 10.292], [7.544, 6.204, 7.038], [0.494, 8.182, 10.887], [8.376, 9.32, 8.278], [4.624, 1.263, 11.636], [8.316, 3.179, 11.393], [3.107, 3.1, 7.424], [0.102, 6.146, 7.26], [7.594, 2.522, 5.866], [7.888, 10.376, 5.998], [8.333, 1.916, 12.409], [9.104, 5.886, 6.731], [1.35, 9.315, 8.46], [1.733, 1.348, 11.781], [9.636, 10.372, 10.346], [9.646, 3.269, 10.478], [2.081, 4.222, 7.959], [1.308, 1.248, 7.735], [0.946, 4.78, 6.952], [2.177, 1.953, 5.351], [1.24, 2.891, 11.893], [8.712, 1.345, 8.058], [6.458, 9.858, 10.95], [7.343, 9.203, 6.998], [6.665, 4.953, 6.458], [5.742, 1.721, 12.719], [1.139, 9.95, 5.871], [4.908, 10.231, 11.163], [4.006, 5.66, 9.58], [8.544, 0.18, 9.182], [5.803, 9.532, 7.39], [6.145, 2.661, 7.929], [0.892, 7.412, 6.61], [7.179, 6.339, 8.617], [8.274, 4.505, 12.298], [1.445, 3.7, 9.348], [7.163, 1.027, 13.1], [2.012, 0.276, 8.846], [4.918, 3.121, 5.613], [0.626, 5.432, 11.164], [10.025, 1.533, 5.769], [1.793, 0.969, 10.225], [10.387, 9.552, 11.554], [5.111, 4.521, 9.399], [3.613, 2.255, 6.124], [4.783, 7.071, 9.431], [7.924, 6.828, 13.394], [1.928, 10.266, 23.693], [8.934, 8.595, 24.823], [0.195, 6.158, 23.215], [0.228, 6.832, 21.25], [8.95, 3.28, 22.648], [8.999, 3.126, 18.771], [8.943, 5.169, 23.72], [5.606, 2.885, 18.365], [5.229, 8.738, 21.159], [7.184, 7.35, 24.951], [3.901, 6.245, 17.738], [7.141, 1.705, 22.426], [5.432, 2.203, 24.397], [9.557, 7.678, 19.17], [7.261, 1.986, 18.956], [3.351, 5.616, 11.069], [1.744, 4.016, 16.605], [5.328, 2.645, 20.538], [3.675, 0.868, 24.23], [7.176, 0.867, 24.242], [5.431, 8.604, 24.816], [3.436, 9.784, 21.315], [3.661, 4.277, 22.2], [1.488, 10.108, 19.418], [1.888, 2.186, 20.578], [3.686, 9.79, 25.533], [7.202, 9.331, 21.465], [8.934, 2.199, 24.413], [0.152, 0.892, 20.531], [0.496, 6.117, 19.291], [3.776, 1.26, 20.382], [3.695, 6.162, 23.213], [3.656, 7.121, 21.319], [1.933, 2.203, 24.395], [5.783, 1.66, 16.775], [1.923, 7.696, 23.016], [1.706, 2.916, 18.198], [3.727, 1.76, 22.404], [0.232, 4.19, 18.889], [5.498, 10.612, 20.32], [1.934, 3.251, 22.594], [5.445, 5.176, 23.71], [2.72, 8.824, 17.016], [0.174, 0.865, 24.24], [5.425, 7.695, 23.011], [3.684, 7.348, 24.954], [8.666, 3.23, 16.846], [0.18, 9.785, 25.542], [5.48, 9.426, 16.516], [7.331, 0.819, 20.616], [7.174, 9.788, 25.542], [2.457, 4.97, 19.507], [1.944, 5.173, 23.712], [0.185, 7.344, 24.96], [7.2, 4.25, 22.196], [7.199, 6.16, 23.213], [0.194, 4.241, 22.178], [7.227, 7.326, 18.272], [5.224, 5.628, 19.984], [5.433, 10.268, 23.681], [0.923, 5.444, 15.547], [0.236, 9.502, 21.567], [9.166, 7.716, 17.116], [9.018, 8.461, 21.012], [5.415, 3.301, 22.58], [1.93, 8.598, 24.822], [0.052, 9.354, 17.087], [7.285, 6.809, 21.078], [0.221, 1.703, 22.451], [8.937, 7.692, 23.015], [8.928, 10.262, 23.696], [1.935, 8.477, 21.097], [8.406, 4.445, 15.624], [8.221, 8.697, 15.45], [3.961, 10.546, 18.429], [7.121, 4.076, 14.765], [0.348, 6.486, 17.278], [8.966, 10.304, 20.035], [6.946, 5.96, 19.346], [2.24, 5.72, 14.088], [8.508, 5.035, 19.592], [1.493, 10.008, 17.635], [2.068, 7.448, 19.349], [3.583, 6.248, 19.308], [6.481, 4.613, 18.082], [7.81, 10.51, 17.326], [7.146, 10.047, 12.406], [6.676, 10.794, 16.249], [4.845, 6.654, 13.399], [7.356, 0.789, 14.677], [9.95, 4.477, 14.739], [8.364, 6.041, 16.349], [-0.022, 1.756, 18.665], [10.304, 7.302, 14.847], [2.713, 8.097, 12.554], [4.295, 9.116, 17.741], [4.79, 8.208, 19.201], [8.982, 8.015, 14.113], [1.779, 1.041, 17.053], [9.013, 2.337, 20.769], [3.27, 6.495, 12.765]]}, "run_times": ["melt and quench of 2 cells with the learned potential PET-MAD, 64 runs (173 atoms): 3,516 to 6,441 s each on 4 vCPUs (AMD EPYC).", "r²SCAN relaxation, 128 runs (173 atoms): 107 to 1,546 s each on 16 vCPUs (AMD EPYC, Intel Xeon).", "HSE06 single point, 4 runs (173 atoms): 647 to 3,188 s each on 16 vCPUs (AMD EPYC, Intel Xeon)."]}